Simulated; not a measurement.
{"guest": "Si", "face": "RhAl(110)", "about": "Si on the face and between the atoms under it. That bears on whether it gathers at the face of a growing film of RhAl, or is buried in it. The face was cut from the crystal with a = 2.99 Å, with Al and Rh outermost.", "coverage": "1 Si atom in the cell, or 1.3 on each nm²", "method": "Plane-wave PAW DFT in VASP 6.6.1, with its usual datasets at 450 eV. rev-vdW-DF2 made the structures, from the proposals of the learned potential PET-MAD. RPBE, BEEF-vdW and r²SCAN+rVV10 are single points on those, with all lengths scaled to each one's own lattice. The face is an ideal one, in a small cell with no other defect, and energies are electronic unless they say otherwise. The slab is Al36Rh36, 10.7 Å thick with its lowest 24 atoms held, in a cell of 0.76 nm² by 24.1 Å. Its k-mesh is 3×3 for structures and 4×4 shifted for energies, which are extrapolated from a Gaussian smearing of 0.2 eV, and have a dipole correction. The slab's runs have no spin, and each state was tested for a magnet from one start in rev-vdW-DF2. Against rev-vdW-DF2's, lengths are +1.1% in RPBE, +0.7% in BEEF-vdW, -0.5% in r²SCAN+rVV10. A depth is measured from the surface that a ball of radius 4 Å traces as it rolls over the film's nuclei. An atom is on the face where that is negative, shallow down to 2.15 Å, and deep from there to 4.3 Å.", "search": "PET-MAD relaxed 103 starts of the atom, on the face and under it, and found 4 minima that leave the other atoms on their sites. DFT relaxed the lowest few of each zone, and also started in up to three shallow holes where PET-MAD has no minimum. A zone's state is the lowest that ended there. Any structure in which whole planes of the film had slid was set aside, even if lower, since these values are for the unfaulted film.", "known_errors": ["Our check against measurements, mostly quoted ones, had only lone atoms in pure metals, with no halogen and only two on a lattice site. It added the interstitials' zero-point energies. For the deepest H's energy against the enthalpy of solution in the bulk, in 14 cases (H), rev-vdW-DF2 was off by a mean 0.11 eV (24% of their mean size), and by 21% in the changes between them, which met our mark. The first figure is 42% in RPBE, 52% in BEEF-vdW and 23% in r²SCAN+rVV10. For the face's state against the deepest, beside the enthalpy of segregation, in 15 cases (C, S, Si and H), rev-vdW-DF2 was off by a mean 0.29 eV (23% of their mean size), and by 56% in the changes between them, which missed our mark. The first figure is 25% in RPBE, 25% in BEEF-vdW and 30% in r²SCAN+rVV10. Those on a lattice site were off by 0.70 eV (50%) and 0.75 eV (79%), against measurements that we had marked beforehand as weak.", "In random samples, the differences between a case's states and tops moved by a mean 0.01 eV (1% of their mean size) and at most 0.10 eV, in 174 cases, with two more k-points each way in rev-vdW-DF2. Lone atoms' formation energies then moved by a mean 0.01 eV (1% of their mean size) and at most 0.14 eV, in 171 cases. The Bader charges' grid wasn't tested.", "Our DFT code, a second code with its own datasets, differed on the energies between states and tops by a mean 0.02 eV (1% of their mean size) and at most 0.14 eV, in 122 cases, and in r²SCAN+rVV10 by a mean 0.02 eV (1% of their mean size) and at most 0.15 eV, in 122 cases. It didn't repeat the formation energies.", "On lattice sites, a larger slab moved those differences in rev-vdW-DF2 by a mean 0.11 eV (13% of their mean size) and at most 0.53 eV, in 18 cases, and the formation energies by a mean 0.09 eV (5% of their mean size) and at most 0.59 eV, in 20 cases.", "Between the atoms, a larger slab moved those differences in rev-vdW-DF2 by a mean 0.08 eV (4% of their mean size) and at most 0.37 eV, in 9 cases, and the formation energies by a mean 0.05 eV (4% of their mean size) and at most 0.20 eV, in 9 cases.", "With three times the starts, on the same potential, 1 of 119 states and 1 of 15 tops were new or over 0.05 eV lower."], "states": {"on the face": {"formation_energy_eV": {"from": "solid Si", "rev-vdW-DF2": -0.08, "RPBE": -0.02, "BEEF-vdW": 0.08, "r²SCAN+rVV10": -0.06, "range": "0.16 eV, of values near zero", "signs": "differ"}, "in_rev-vdW-DF2": {"depth_Å": -2.06, "height_over_the_clean_face's_outermost_atoms_Å": 1.68, "nearest_neighbours_Å": {"Rh": [2.31, 2.31], "Al": [2.81, 2.81]}, "bader_charge_e": 0.47, "largest_move_of_a_film_atom_Å": 0.11, "strain_energy_of_the_film_without_its_guests_on_the_structures_mesh_eV": 0.23, "wavenumbers_cm-1": "136 235 318", "it_and_its_neighbours_Å": "Si 0.00 0.00 1.68; Rh 0.50 -1.40 -0.09; Rh -0.50 1.40 -0.09; Al 2.08 0.74 -0.06; Al -2.08 -0.74 -0.06"}}, "shallow": "No minimum was found that leaves the other atoms on their sites. DFT's starts there ended 4 with one of the film's atoms moved by over 1.5 Å. The lowest structure at that depth, with one of the film's atoms moved by over 1.5 Å, lies +0.12 eV from the state on the face, in rev-vdW-DF2 on the structures' mesh.", "deep": "No minimum was found that leaves the other atoms on their sites. DFT's starts there ended 2 with one of the film's atoms moved by over 1.5 Å. The lowest structure at that depth, with one of the film's atoms moved by over 1.5 Å, lies +3.89 eV from the state on the face, in rev-vdW-DF2 on the structures' mesh."}, "run_times": ["rev-vdW-DF2 single points on a crystal at several volumes in VASP, 2 runs (2 atoms): 395 to 419 s each on 16 vCPUs (AMD EPYC).", "RPBE single points on a crystal at several volumes in VASP, 2 runs (2 atoms): 23 to 27 s each on 16 vCPUs (AMD EPYC).", "BEEF-vdW single points on a crystal at several volumes in VASP, 2 runs (2 atoms): 395 to 402 s each on 16 vCPUs (AMD EPYC).", "r²SCAN+rVV10 single points on a crystal at several volumes in VASP, 2 runs (2 atoms): 111 to 367 s each on 16 vCPUs (AMD EPYC).", "a search with the learned potential PET-MAD, 3 runs (72 to 73 atoms): 47 to 170 s each on 16 vCPUs (AMD EPYC, Intel Xeon).", "rev-vdW-DF2 relaxation of a slab in VASP, with the learned potential PET-MAD choosing the steps, 9 runs (72 to 73 atoms): 937 to 3,158 s each on 16 vCPUs (AMD EPYC, Intel Xeon).", "rev-vdW-DF2 single point on a slab in VASP, with Bader's charges by critic2, 2 runs (72 to 73 atoms): 408 to 908 s each on 16 vCPUs (AMD EPYC).", "RPBE, BEEF-vdW and r²SCAN+rVV10 single points on a slab in VASP, 2 runs (72 to 73 atoms): 3,312 to 4,943 s each on 16 vCPUs (AMD EPYC).", "rev-vdW-DF2 test for spin in VASP (72 atoms): 9,857 s on 16 vCPUs (AMD EPYC).", "rev-vdW-DF2 test for spin, force constants of a guest, and single point without it in VASP (73 atoms): 4,208 s on 16 vCPUs (AMD EPYC)."]}